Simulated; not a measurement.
{"material": "amorphous Al₇₀Si₃₀ oxynitride with 39% N", "family": "silicate glasses and oxynitrides", "design": {"base": "Al", "second": "Si", "second_percent": 30, "third": null, "third_percent": 0, "fourth": null, "fourth_percent": 0, "nitrogen": 39}, "nominal_atomic_percent": {"Al": 29.4, "N": 22.62, "O": 35.38, "Si": 12.6}, "method": "One cell of this glass, which learned potentials quenched from the melt and DFT then relaxed. One cell's values scatter about the glass's. Springs kept the hot anions from pairing. So fast a quench leaves more disorder than a real glass has, and the composition may really crystallise or unmix. VASP then calculated the cells in r²SCAN+rVV10 at one k-point, without spin. A cell counts as relaxed if no force is over 0.15 eV/Å. A learned potential proposes how the ions follow a strain or a field, and directions in which it slides are pinned. That can leave one cell's modulus a fifth too high. The moduli are Voigt's averages, an upper bound. Neighbours are counted within 1.32 times the cation's usual distance to its three nearest anions, and their means are over the cations. The mean bond length averages each kind of bond's median. The formation energy is from the elements' crystals and molecules, whose runs had their own cutoff and k-meshes, with no correction. The electrons' responses are plain r²SCAN's. The spectrum is of independent electrons on a finer mesh, with the empty bands raised by HSE06's shift. Tauc's line is fitted where α is 30,000 to 200,000 per cm, and no gap is given where it ends well below the cells' lowest transitions. The index is at 633 nm, from ε∞ in a finite field, with that spectrum's dispersion.", "check_against_measurements": {"summary": "Against measurements on dense films and bulk glasses of oxides and oxynitrides, this method's mean error, and its root-mean-square error in a change, were: density 1% low and 5% (45 cases); Young's modulus 18% low and 21% (29 cases); index 1% high and 3% (34 cases); dielectric constant κ 3% low and 37% (76 cases); Tauc gap 13% low and 23% (31 cases, and 1 with no value). Over amorphous materials of all sorts, they were 1% high and 2% for 50 bond lengths, and 1% high and 13% for 53 coordination numbers. No formation energy or thermal conductivity was compared.", "properties": {"density": {"bar": "met", "least_change_taken_as_resolved": "12%"}, "Young's modulus": {"bar": "missed, with an error in a change of 21% (23% among films), against a bar of 11% and 64% for predicting no change", "least_change_taken_as_resolved": "26%"}, "refractive index": {"bar": "missed, with an error in a change of 4.1% among films, against a bar of 3.5% and 19% for predicting no change", "least_change_taken_as_resolved": "7%"}, "dielectric constant κ": {"bar": "missed, with an error in a change of 37% (45% among films), against a bar of 15% and 90% for predicting no change", "least_change_taken_as_resolved": "57%"}, "Tauc gap": {"bar": "missed, with an error in a change of 23%, against a bar of 9% and 39% for predicting no change", "least_change_taken_as_resolved": "26%"}, "mean bond length": {"bar": "missed, with an error in a change of 2.7% among films, against a bar of 2% and 22% for predicting no change", "least_change_taken_as_resolved": "4%"}, "mean coordination number": {"bar": "missed, with an error in a change of 13% (15% among films), against a bar of 10% and 69% for predicting no change", "least_change_taken_as_resolved": "17%"}}}, "atoms_in_the_cell": {"Al": 29, "N": 23, "O": 35, "Si": 13}, "density_g_per_cm3": 2.956, "youngs_modulus_gpa": 170.117, "mean_coordination": 4.19, "mean_bond_length_angstrom": 1.783, "formation_energy_ev_per_atom": -2.33, "static_dielectric_constant": 7.635, "refractive_index": 1.796, "tauc_gap_ev": 4.984, "bulk_modulus_gpa": 134.982, "shear_modulus_gpa": 65.939, "electronic_dielectric_constant": 3.155, "hse06_gap_between_levels_at_gamma_ev": 4.178, "failures": [], "structure_from_the_learned_potential": {"cubic_cell_side_angstrom": 10.451, "positions_angstrom": {"Al": [[1.36, 2.938, 9.064], [0.625, 2.042, 3.501], [5.182, 9.356, 4.905], [9.97, 3.342, 6.466], [4.25, 7.911, 9.749], [2.743, 8.631, 4.248], [8.479, 10.064, 9.293], [7.854, 7.814, 5.603], [0.427, 8.124, 6.653], [3.161, 2.965, 2.819], [9.798, 7.506, 0.762], [6.862, 4.323, 6.584], [10.242, 7.488, 3.828], [1.0, 4.441, 1.003], [9.902, 1.591, 0.855], [8.497, 5.122, 4.475], [3.27, 1.567, 7.773], [5.299, 7.269, 2.521], [1.291, 9.279, 9.431], [3.642, 1.02, 4.886], [7.819, 2.125, 3.444], [9.401, 10.276, 4.783], [3.318, 9.231, 7.26], [9.152, 4.366, 10.288], [6.388, 5.102, 9.813], [3.656, 4.965, 9.26], [5.905, 7.475, 7.784], [5.83, 0.014, 8.805], [3.827, 4.006, 5.681]], "N": [[10.184, 5.712, 0.624], [1.552, 3.87, 2.663], [8.161, 1.099, 5.039], [7.442, 0.126, 7.87], [2.919, 9.2, 10.155], [7.311, 3.81, 3.952], [8.715, 4.621, 6.339], [9.136, 7.455, 6.933], [3.414, 9.75, 5.555], [6.032, 8.635, 9.453], [7.528, 3.655, 10.327], [2.197, 4.93, 5.293], [5.757, 1.485, 9.888], [6.817, 1.61, 1.975], [10.375, 8.29, 2.228], [4.088, 2.104, 1.575], [1.929, 4.986, 9.842], [10.156, 5.683, 3.949], [2.402, 9.39, 2.612], [1.502, 1.38, 7.954], [6.914, 5.792, 7.87], [0.133, 3.041, 10.432], [5.163, 0.559, 3.984]], "O": [[4.833, 10.05, 1.49], [8.444, 1.032, 10.426], [1.646, 8.94, 7.706], [0.21, 3.167, 4.837], [4.474, 8.014, 3.92], [6.266, 8.471, 6.15], [4.372, 3.561, 3.953], [0.482, 7.697, 9.772], [7.317, 6.392, 0.107], [9.423, 1.826, 7.259], [5.415, 5.58, 2.803], [4.825, 6.238, 9.484], [6.675, 8.13, 1.854], [10.186, 10.161, 8.876], [3.389, 4.711, 7.486], [9.59, 5.406, 8.757], [4.117, 7.632, 1.211], [4.263, 0.142, 7.965], [1.203, 6.412, 7.654], [2.371, 1.744, 3.875], [0.556, 0.217, 0.989], [1.185, 7.95, 4.963], [7.416, 6.458, 4.651], [0.242, 0.217, 3.615], [6.78, 2.621, 6.937], [10.35, 10.03, 6.283], [8.523, 8.635, 10.426], [3.2, 2.505, 9.323], [8.953, 8.629, 4.49], [4.153, 7.823, 7.801], [3.716, 2.284, 6.225], [4.871, 4.017, 10.143], [9.528, 2.162, 2.526], [0.897, 3.868, 7.476], [5.436, 4.817, 5.601]], "Si": [[8.634, 5.941, 7.477], [1.872, 5.109, 6.934], [0.136, 0.607, 7.529], [7.116, 2.055, 0.327], [5.79, 4.515, 3.924], [3.466, 9.191, 1.312], [0.775, 9.712, 2.306], [7.01, 7.968, 0.291], [5.278, 0.941, 2.319], [0.97, 4.618, 4.132], [0.619, 6.073, 9.415], [4.477, 2.427, 10.432], [7.731, 1.337, 6.702]]}}, "structure_relaxed_by_dft": {"cubic_cell_side_angstrom": 10.447, "positions_angstrom": {"Al": [[1.368, 2.957, 9.041], [0.627, 2.03, 3.498], [5.169, 9.345, 4.906], [9.967, 3.334, 6.456], [4.238, 7.908, 9.751], [2.727, 8.621, 4.257], [8.491, 10.078, 9.296], [7.842, 7.817, 5.597], [0.424, 8.105, 6.668], [3.161, 2.958, 2.82], [9.768, 7.491, 0.761], [6.854, 4.321, 6.599], [10.222, 7.484, 3.835], [1.016, 4.436, 0.992], [9.915, 1.591, 0.848], [8.486, 5.116, 4.463], [3.284, 1.563, 7.768], [5.291, 7.265, 2.524], [1.282, 9.265, 9.439], [3.643, 1.018, 4.888], [7.825, 2.115, 3.438], [9.401, 10.276, 4.79], [3.308, 9.222, 7.269], [9.157, 4.363, 10.287], [6.394, 5.103, 9.815], [3.664, 4.971, 9.25], [5.893, 7.459, 7.786], [5.835, 0.013, 8.794], [3.829, 4.005, 5.682]], "N": [[10.189, 5.704, 0.625], [1.559, 3.869, 2.657], [8.172, 1.118, 5.043], [7.448, 0.119, 7.865], [2.914, 9.194, 10.155], [7.313, 3.809, 3.915], [8.705, 4.616, 6.332], [9.119, 7.452, 6.93], [3.405, 9.742, 5.557], [6.021, 8.632, 9.445], [7.529, 3.66, 10.334], [2.201, 4.94, 5.282], [5.763, 1.487, 9.876], [6.821, 1.591, 1.972], [10.344, 8.281, 2.23], [4.091, 2.104, 1.571], [1.935, 4.987, 9.821], [10.146, 5.678, 3.943], [2.387, 9.368, 2.616], [1.51, 1.406, 7.918], [6.908, 5.792, 7.873], [0.144, 3.043, 10.42], [5.167, 0.55, 3.992]], "O": [[4.822, 10.045, 1.496], [8.451, 1.049, 10.421], [1.637, 8.944, 7.71], [0.214, 3.164, 4.829], [4.459, 8.006, 3.921], [6.251, 8.459, 6.148], [4.366, 3.558, 3.952], [0.46, 7.697, 9.764], [7.332, 6.4, 0.107], [9.42, 1.828, 7.267], [5.394, 5.574, 2.799], [4.835, 6.24, 9.491], [6.67, 8.126, 1.856], [10.197, 10.175, 8.881], [3.393, 4.72, 7.476], [9.58, 5.4, 8.753], [4.112, 7.625, 1.212], [4.268, 0.133, 7.961], [1.191, 6.425, 7.639], [2.373, 1.734, 3.874], [0.559, 0.204, 0.98], [1.172, 7.943, 4.969], [7.413, 6.46, 4.64], [0.244, 0.211, 3.618], [6.775, 2.62, 6.948], [10.336, 10.02, 6.292], [8.512, 8.651, 10.421], [3.199, 2.496, 9.322], [8.939, 8.635, 4.491], [4.139, 7.81, 7.807], [3.729, 2.282, 6.221], [4.882, 4.011, 10.122], [9.534, 2.156, 2.515], [0.891, 3.886, 7.462], [5.444, 4.805, 5.596]], "Si": [[8.627, 5.937, 7.473], [1.872, 5.123, 6.92], [0.149, 0.61, 7.526], [7.117, 2.059, 0.33], [5.791, 4.504, 3.912], [3.453, 9.187, 1.318], [0.761, 9.695, 2.304], [7.002, 7.977, 0.288], [5.28, 0.936, 2.328], [0.97, 4.617, 4.122], [0.612, 6.07, 9.419], [4.48, 2.422, 10.423], [7.736, 1.337, 6.708]]}}, "run_times": ["melt and quench on the learned potential PET-MAD-S 1.6 (with VASP's single points, to correct its pressure), 6 runs (100 atoms): 4,675 to 6,762 s each on 4 vCPUs (AMD EPYC).", "r²SCAN+rVV10 relaxation in VASP, 6 runs (100 atoms): 251 to 375 s each on 16 vCPUs (AMD EPYC).", "r²SCAN response to a field in VASP, 4 runs (100 atoms): 393 to 906 s each on 16 vCPUs (AMD EPYC, Intel Xeon).", "r²SCAN+rVV10 force constants in VASP, 4 runs (100 atoms): 500 to 599 s each on 16 vCPUs (AMD EPYC).", "r²SCAN+rVV10 elastic constants in VASP, 6 runs (100 atoms): 386 to 773 s each on 16 vCPUs (AMD EPYC, Intel Xeon).", "HSE06 levels in VASP, 4 runs (100 atoms): 74 to 135 s each on 16 vCPUs (AMD EPYC, Intel Xeon).", "r²SCAN optical spectrum in VASP, 4 runs (100 atoms): 216 to 499 s each on 16 vCPUs (AMD EPYC, Intel Xeon)."]}